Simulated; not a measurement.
{"formula": "CrRh2Te4", "space_group": "C2/m", "property": "core-level shift in X-ray photoemission", "of": {"line": "Rh 3d", "reference": "rhodium, in space group 225"}, "method": {"name": "r²SCAN without spin–orbit coupling, with a core electron lifted to the Fermi level on one atom in a supercell of 42 atoms, and the valence electrons relaxed (ΔSCF). Our own script subtracts the reference crystal's result", "program": "VASP 6.6.1", "known_error": "Our only tests on magnets were ten lines of Fe, Co, Ni, NiO, Co₃Sn₂S₂, CuBi₂O₄ and VN (to which r²SCAN gives moments), of which divalent Cu's lay 1.5 eV below the measured one, and the others from 0.7 below to 0.4 above, while in ionic oxides without moments most lines were about 1 eV too high."}, "notes": ["A positive shift is a higher binding energy than the reference's. The initial-state part is from the level's depth in the ground state, and the screening part is positive where the hole is screened less well than in the reference. Satellites, vibrations and surfaces are left out.", "The level's depth is from the crystal's own cell, and the screening part from two runs of the supercell with the same settings, with the hole and without. There the hole's atom is a species of its own, and the others may have softer PAW files.", "The reference was calculated at its measured structure.", "The remaining notes are on the crystal's structure and ground state.", "A non-collinear magnetic order, of which none was calculated, may be lower.", "r²SCAN can give a metal moments that are too large, or that the real one lacks, and can choose the wrong order."], "structure": {"cell": {"a": 13.431, "b": 4.037, "c": 7.032, "beta": 120.96}, "sites": [["Cr", "2a", 0, 0, 0], ["Rh", "4i", 0.2529, 0, 0.2632], ["Te", "4i", 0.1334, 0, 0.4688], ["Te", "4i", 0.3666, 0, 0.0343]], "relaxed_in": "r²SCAN", "starting_structure": "a calculated one from the Materials Project"}, "values": {"binding_energy_from_the_fermi_level_eV": 307.18, "binding_energy_shift_eV": -0.02, "initial_state_part_eV": -0.26, "screening_part_eV": 0.24, "counted_from": "the Fermi level", "reference_counted_from": "the Fermi level"}, "ground_state": {"method": "r²SCAN", "program": "our DFT code", "energy_above_hull_meV_per_atom": 12, "magnetic_order": "antiferromagnetic"}, "notes_on_the_results": {"notes": ["The spins were started in the crystal's antiferromagnetic order. The reference, rhodium, is calculated with no moments allowed, so any shift includes what the moments themselves do."]}, "run_times": {"this_property": ["VASP, r²SCAN ground state with its core levels, 2 runs: 19 s (1 atom, 25×25×25 k-mesh) and 13 min (14 atoms, 288 k-points, spin-polarised) on 16 vCPUs.", "VASP, r²SCAN ΔSCF core-level binding energy from a ground state and a core-hole run, 2 runs: 7.0 min (27 atoms, 4×4×4 k-mesh) and 22 min (42 atoms, 30 k-points, spin-polarised) on 16 vCPUs (AMD EPYC).", "Together these used 11 vCPU-hours.", "Its runs, timed or not, include those on its reference."]}}